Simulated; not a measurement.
{"formula": "Nb5PdAu4", "space_group": "P4/mmm", "property": "Bader charges", "method": {"name": "r²SCAN, with Bader's analysis of the density", "program": "our DFT code", "known_error": "In our tests on over 100 crystals, our DFT code's and VASP's mean charges of an element differed by 0.01 e in the median, and by about 0.3 e at most, in perchlorates, where our DFT code's match a calculation with all the electrons."}, "notes": ["A Bader charge is not an oxidation state: in a salt it's usually smaller, and in an alloy it also counts how the atoms share the space.", "Our own script averages the atoms' charges, and gives any maximum of the density on a bond between two like atoms of a non-metal or metalloid to those atoms.", "Electrons between the atoms, as in an electride, count as an atom's unless the density has a maximum there.", "The values leave out spin–orbit coupling."], "structure": {"cell": {"a": 2.854, "c": 20.997}, "sites": [["Nb", "1a", 0, 0, 0], ["Nb", "2g", 0, 0, 0.2019], ["Nb", "2g", 0, 0, 0.4042], ["Pd", "1d", 0.5, 0.5, 0.5], ["Au", "2h", 0.5, 0.5, 0.101], ["Au", "2h", 0.5, 0.5, 0.3027]], "relaxed_in": "r²SCAN", "starting_structure": "a calculated one from the Alexandria database"}, "values": {"mean_charges_e": {"Nb": 0.98, "Pd": -0.94, "Au": -0.98}, "mean_basin_volumes_Å3": {"Nb": 14.6, "Pd": 18.2, "Au": 20.0}}, "ground_state": {"method": "r²SCAN", "program": "our DFT code", "energy_above_hull_meV_per_atom": 68, "magnetic_order": "none"}, "run_times": {"this_property": ["Our DFT code, r²SCAN single point with Bader charges (10 atoms, 576 k-points): 21 s on 4 vCPUs (AMD EPYC)."]}}